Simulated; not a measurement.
{"material": "TaPd₃ on InGaP₂(110)", "family": "metallic compounds on III–V and II–VI semiconductors", "design": {"semiconductor": "InGaP2", "face": "(110)", "contact": "TaPd3"}, "name": "TaPd₃ on InGaP₂(110)", "semiconductor": "InGaP2", "semiconductor_face": "(110)", "contact": "TaPd3", "contact_structure": "relaxed from COD 1523443", "contact_space_group": "I4/mmm", "spin": "none, so any magnetic order is left out", "terminating_element": null, "segregated_element": null, "method": "Periodic cells of alternating semiconductor and contact, each with two interfaces and its own orientation of the contact, which takes the strain. The learned potential PET-MAD chose each cell's endings and arrangement. Our DFT code then relaxed all but the semiconductor's middle in r²SCAN (PAW, 480 eV). A barrier joins r²SCAN's Fermi level to the bulk's HSE06 band edges through the electrostatic potential in that middle, with spin–orbit coupling in the valence edge. It and the interface energy are means of the cell's two interfaces. The interface energy is against the bulk semiconductor and the strained contact, whose strain energy is the learned potential's, at the chemical potentials given, which are in the middle of any range that is left free, and against the pure element for any added atoms. That with no reservoir has each cell at the potentials that favour it least, of those that the two crystals allow with the difference between the two mixed elements held as given. A relaxation has settled once its forces are under 0.12 eV/Å and the next step promises under 0.03 eV, or once they are under 0.35 eV/Å and two steps have gained under 0.03 eV.", "check_against_measurements": {"summary": "This method failed its comparison with measurements on such contacts. Against 47 published barriers of cleanly laid contacts on III–V crystals, nearly all pure metals and two on an antimony-covered face, it was 0.30 eV off (root mean square), and 0.19 eV too low on average. The difference between two contacts on one crystal was 0.22 eV off, which is worse than the 0.17 eV of predicting none, though the difference between two semiconductors under one metal did beat that. These compounds, the ordered alloys and interface energies are unchecked. So these values are this method's, and aren't known to be a real contact's.", "properties": {}}, "notes": ["every interface is clean and at 0 K; the search lets the outer 3 to 4 Å of each crystal mix, which for a reactive metal can take up most or all of the contact, as that may be only 11 Å thick", "the search is short and can miss the lowest arrangement, and the barriers have no image lowering or band bending", "the k-mesh is shifted to leave out the zone's centre, so states at a band's very edge aren't sampled; a negative barrier means that the Fermi level lies in the band, and its size is rough", "VASP supplied the band edges' small steps from the k-mesh to the true extrema, and the spin–orbit shift", "the two mixed elements' chemical potentials differ as the energies of formation of InP and GaP do, or as nearly as the contact allows", "InGaP₂ is an ordered crystal, which stands for the alloy with equal parts"], "caution": "Some of these results are doubtful; see the notes after them.", "electron_barrier_eV": 0.79, "hole_barrier_eV": 0.95, "hse06_band_gap_eV": 1.73, "interface_energy_J_per_m2": 0.42, "interface_energy_with_no_reservoir_J_per_m2": 0.81, "values_are": "means over the cells", "cells_without_a_result": 0, "barrier_standard_error_eV": 0.08, "barrier_standard_error_is": "from the 0.14 eV by which such a contact's cells usually scatter", "chemical_potentials_against_the_elements_eV": {"In": -0.35, "Ga": -0.64, "P": -0.35, "Ta": -0.98, "Pd": -0.33}, "cells": [{"contact_face": "(110)", "contact_strains_percent": [3.7, -0.0], "area_angstrom2": 45.7, "formula": "Ga12In14P26Pd32Ta8", "electron_barrier_eV": 0.86, "hole_barrier_eV": 0.87, "interface_energy_J_per_m2": 0.24, "k_mesh": [6, 4, 1], "largest_force_eV_per_angstrom": 0.053, "relaxation_settled": true, "thickest_mixed_layer_angstrom": 1.4, "contact_atoms": 40, "contact_atoms_over_3.6_angstrom_from_the_semiconductors": 24, "structure_from_the_learned_potential": {"lattice_angstrom": [[0.0, 5.714, 0.0], [-8.004, 0.0, 0.0], [3.987, -0.03, 39.034]], "species": ["Ta", "Pd", "Pd", "Ta", "Pd", "Pd", "Pd", "Pd", "Pd", "In", "In", "P", "P", "Pd", "P", "P", "Ga", "Ga", "In", "In", "P", "P", "Ga", "P", "Ga", "P", "P", "In", "P", "In", "Ga", "P", "Ga", "P", "P", "In", "P", "In", "Ga", "P", "Ga", "P", "P", "In", "P", "In", "Ga", "P", "Ga", "P", "P", "P", "In", "In", "Ga", "Ga", "P", "P", "Pd", "P", "P", "In", "In", "Pd", "Pd", "Pd", "Pd", "Pd", "Ta", "Pd", "Pd", "Ta", "Pd", "Pd", "Pd", "Pd", "Pd", "Pd", "Ta", "Ta", "Pd", "Pd", "Pd", "Pd", "Pd", "Pd", "Ta", "Ta", "Pd", "Pd", "Pd", "Pd"], "cartesian_positions_angstrom": [[-5.989, 1.588, -15.559], [-5.987, 4.487, -15.449], [-1.985, 1.637, -15.447], [-1.986, 4.393, -15.444], [-3.962, 5.898, -14.076], [-0.009, 5.896, -14.075], [-7.876, 3.036, -13.98], [-4.102, 3.036, -13.977], [-1.986, 4.44, -12.762], [-1.986, 1.681, -12.658], [-5.989, 1.162, -12.645], [-7.738, 4.608, -12.092], [-4.237, 4.617, -12.095], [-5.979, 3.362, -11.287], [-1.996, 1.282, -10.106], [-5.998, 1.3, -9.975], [-0.012, 5.698, -9.914], [-3.983, 5.698, -9.91], [-1.996, 2.817, -8.057], [-6.0, 2.894, -7.992], [-0.02, 4.382, -7.964], [-3.974, 4.38, -7.962], [-4.002, 0.0, -6.003], [-6.003, 1.308, -6.003], [0.0, 0.0, -6.003], [-2.001, 1.308, -6.003], [-4.002, 4.406, -4.002], [-6.003, 2.857, -4.002], [0.0, 4.406, -4.002], [-2.001, 2.857, -4.002], [-4.002, 0.0, -2.001], [-6.003, 1.308, -2.001], [0.0, 0.0, -2.001], [-2.001, 1.308, -2.001], [-4.002, 4.406, 0.0], [-6.003, 2.857, 0.0], [0.0, 4.406, 0.0], [-2.001, 2.857, 0.0], [-4.002, 0.0, 2.001], [-6.003, 1.308, 2.001], [0.0, 0.0, 2.001], [-2.001, 1.308, 2.001], [-4.002, 4.406, 4.002], [-6.003, 2.857, 4.002], [0.0, 4.406, 4.002], [-2.001, 2.857, 4.002], [-4.002, 0.0, 6.003], [-6.003, 1.308, 6.003], [0.0, 0.0, 6.003], [-2.001, 1.308, 6.003], [-3.98, 4.375, 7.958], [-0.028, 4.376, 7.958], [-6.007, 2.89, 7.994], [-2.004, 2.813, 8.058], [-3.993, 5.688, 9.908], [-0.02, 5.686, 9.912], [-6.008, 1.29, 9.972], [-2.005, 1.269, 10.1], [-5.994, 3.35, 11.292], [-4.243, 4.601, 12.088], [-7.753, 4.596, 12.088], [-5.999, 1.147, 12.64], [-1.999, 1.665, 12.65], [-1.996, 4.424, 12.761], [-4.116, 3.016, 13.972], [-7.888, 3.018, 13.975], [-0.017, 5.879, 14.072], [-3.976, 5.878, 14.074], [-1.999, 4.373, 15.442], [-1.998, 1.615, 15.443], [-6.0, 4.464, 15.446], [-6.002, 1.566, 15.555], [-3.974, 5.856, 16.797], [-7.998, 3.008, 16.767], [-4.006, 3.007, 16.766], [-8.031, 5.853, 16.797], [-2.001, 4.419, 18.164], [-6.002, 1.575, 18.175], [-6.002, 4.442, 18.105], [-2.0, 1.58, 18.113], [-4.0, 3.002, 19.516], [-8.003, 5.856, 19.516], [-4.004, 5.855, 19.517], [-8.006, 3.001, 19.517], [-2.0, 1.571, 20.857], [-6.003, 4.414, 20.867], [-6.002, 1.576, 20.916], [-2.001, 4.439, 20.926], [-4.028, 5.849, 22.236], [-8.008, 3.0, 22.265], [-3.999, 3.0, 22.265], [-7.978, 5.849, 22.236]]}, "structure_relaxed_in_r2scan": {"lattice_angstrom": [[0.0, 5.714, 0.0], [-8.004, 0.0, 0.0], [3.992, -0.02, 38.999]], "species": ["Ta", "Pd", "Pd", "Ta", "Pd", "Pd", "Pd", "Pd", "Pd", "In", "In", "P", "P", "Pd", "P", "P", "Ga", "Ga", "In", "In", "P", "P", "Ga", "P", "Ga", "P", "P", "In", "P", "In", "Ga", "P", "Ga", "P", "P", "In", "P", "In", "Ga", "P", "Ga", "P", "P", "In", "P", "In", "Ga", "P", "Ga", "P", "P", "P", "In", "In", "Ga", "Ga", "P", "P", "Pd", "P", "P", "In", "In", "Pd", "Pd", "Pd", "Pd", "Pd", "Ta", "Pd", "Pd", "Ta", "Pd", "Pd", "Pd", "Pd", "Pd", "Pd", "Ta", "Ta", "Pd", "Pd", "Pd", "Pd", "Pd", "Pd", "Ta", "Ta", "Pd", "Pd", "Pd", "Pd"], "cartesian_positions_angstrom": [[-5.991, 1.618, -15.541], [-5.991, 4.453, -15.451], [-1.989, 1.621, -15.467], [-1.989, 4.418, -15.457], [-3.96, 5.883, -14.056], [-0.019, 5.883, -14.055], [-7.929, 3.044, -14.001], [-4.053, 3.044, -14.002], [-1.989, 4.42, -12.72], [-1.99, 1.654, -12.682], [-5.992, 1.189, -12.658], [-7.732, 4.592, -12.112], [-4.25, 4.593, -12.113], [-5.989, 3.366, -11.257], [-1.996, 1.279, -10.116], [-5.998, 1.302, -9.98], [-0.01, 5.687, -9.938], [-3.983, 5.687, -9.937], [-1.998, 2.813, -8.071], [-6.0, 2.893, -7.992], [-0.019, 4.384, -7.966], [-3.977, 4.383, -7.966], [-4.002, 0.0, -6.003], [-6.003, 1.308, -6.003], [0.0, 0.0, -6.003], [-2.001, 1.308, -6.003], [-4.002, 4.406, -4.002], [-6.003, 2.857, -4.002], [0.0, 4.406, -4.002], [-2.001, 2.857, -4.002], [-4.002, 0.0, -2.001], [-6.003, 1.308, -2.001], [0.0, 0.0, -2.001], [-2.001, 1.308, -2.001], [-4.002, 4.406, 0.0], [-6.003, 2.857, 0.0], [0.0, 4.406, 0.0], [-2.001, 2.857, 0.0], [-4.002, 0.0, 2.001], [-6.003, 1.308, 2.001], [0.0, 0.0, 2.001], [-2.001, 1.308, 2.001], [-4.002, 4.406, 4.002], [-6.003, 2.857, 4.002], [0.0, 4.406, 4.002], [-2.001, 2.857, 4.002], [-4.002, 0.0, 6.003], [-6.003, 1.308, 6.003], [0.0, 0.0, 6.003], [-2.001, 1.308, 6.003], [-3.98, 4.38, 7.965], [-0.023, 4.38, 7.965], [-6.004, 2.89, 7.993], [-2.002, 2.81, 8.073], [-3.987, 5.68, 9.938], [-0.015, 5.68, 9.939], [-6.003, 1.296, 9.979], [-2.001, 1.272, 10.116], [-6.0, 3.355, 11.255], [-4.259, 4.582, 12.112], [-7.742, 4.581, 12.112], [-6.0, 1.179, 12.658], [-1.999, 1.64, 12.683], [-1.999, 4.406, 12.722], [-4.062, 3.03, 14.005], [-7.939, 3.03, 14.004], [-0.027, 5.869, 14.058], [-3.97, 5.869, 14.058], [-1.999, 4.403, 15.46], [-1.999, 1.604, 15.469], [-6.001, 4.436, 15.455], [-6.001, 1.601, 15.545], [-3.988, 5.855, 16.778], [-8.004, 3.004, 16.772], [-3.998, 3.004, 16.772], [-8.014, 5.854, 16.777], [-1.999, 4.428, 18.154], [-6.001, 1.574, 18.155], [-6.001, 4.431, 18.094], [-1.999, 1.577, 18.116], [-4.0, 3.009, 19.502], [-8.001, 5.854, 19.502], [-4.001, 5.853, 19.502], [-8.002, 3.009, 19.502], [-1.999, 1.572, 20.848], [-6.001, 4.425, 20.85], [-6.001, 1.575, 20.888], [-1.999, 4.429, 20.91], [-4.012, 5.851, 22.226], [-8.001, 3.001, 22.232], [-4.002, 3.001, 22.232], [-7.99, 5.851, 22.226]]}}, {"contact_face": "(100)", "contact_strains_percent": [-0.0, -2.2], "area_angstrom2": 91.5, "formula": "Ga24In28P53Pd62Ta18", "electron_barrier_eV": 0.82, "hole_barrier_eV": 0.91, "interface_energy_J_per_m2": 0.53, "k_mesh": [4, 2, 1], "largest_force_eV_per_angstrom": 0.068, "relaxation_settled": true, "thickest_mixed_layer_angstrom": 2.0, "contact_atoms": 80, "contact_atoms_over_3.6_angstrom_from_the_semiconductors": 41, "structure_from_the_learned_potential": {"lattice_angstrom": [[8.004, 0.0, 0.0], [0.0, 11.427, 0.0], [3.982, 2.033, 39.404]], "species": ["Pd", "Pd", "Ta", "Pd", "Pd", "Ta", "Pd", "Pd", "Pd", "Pd", "Pd", "Ta", "Pd", "Pd", "Ta", "Pd", "Pd", "Ta", "Pd", "Pd", "Pd", "Pd", "In", "In", "P", "P", "P", "P", "In", "In", "Pd", "P", "P", "Ga", "Ga", "Ga", "Ga", "P", "P", "In", "In", "P", "P", "In", "In", "P", "P", "Ga", "P", "Ga", "P", "Ga", "P", "Ga", "P", "P", "In", "P", "In", "P", "In", "P", "In", "Ga", "P", "Ga", "P", "Ga", "P", "Ga", "P", "P", "In", "P", "In", "P", "In", "P", "In", "Ga", "P", "Ga", "P", "Ga", "P", "Ga", "P", "P", "In", "P", "In", "P", "In", "P", "In", "Ga", "P", "Ga", "P", "Ga", "P", "Ga", "P", "P", "P", "In", "P", "P", "In", "In", "In", "P", "Ga", "Ga", "Ga", "Ga", "P", "P", "P", "P", "P", "In", "P", "P", "P", "In", "In", "Ta", "Pd", "Pd", "Pd", "Pd", "Pd", "Pd", "In", "Pd", "Pd", "Ta", "Pd", "Pd", "Pd", "Pd", "Pd", "Ta", "Pd", "Ta", "Pd", "Pd", "Pd", "Ta", "Ta", "Ta", "Pd", "Pd", "Pd", "Pd", "Pd", "Pd", "Pd", "Pd", "Pd", "Ta", "Ta", "Ta", "Pd", "Pd", "Pd", "Pd", "Pd", "Pd", "Pd", "Pd", "Pd", "Ta", "Ta", "Ta", "Pd", "Pd", "Pd", "Pd", "Pd", "Pd", "Pd", "Pd", "Pd"], "cartesian_positions_angstrom": [[3.942, 1.935, -15.931], [0.083, 1.934, -15.932], [2.013, 11.469, -15.855], [6.015, 11.472, -15.843], [6.015, 3.82, -15.805], [2.013, 3.82, -15.807], [0.072, 9.547, -15.744], [3.952, 9.549, -15.743], [0.073, 5.715, -15.732], [3.952, 5.715, -15.731], [6.015, 7.653, -15.672], [2.012, 7.629, -15.664], [0.098, 11.672, -13.903], [3.929, 11.677, -13.901], [6.014, 9.756, -13.855], [3.884, 3.576, -13.838], [0.139, 3.579, -13.842], [6.014, 5.59, -13.819], [2.012, 9.738, -13.655], [7.959, 7.612, -13.69], [4.067, 7.617, -13.69], [2.013, 5.613, -13.577], [6.018, 1.875, -13.619], [2.008, 1.9, -12.815], [4.129, 5.278, -12.232], [4.105, 10.043, -12.214], [7.922, 10.044, -12.21], [7.902, 5.277, -12.232], [2.011, 7.836, -11.91], [6.015, 7.911, -11.76], [6.016, 3.656, -11.68], [6.009, 1.522, -10.359], [2.007, 1.297, -10.274], [7.947, 11.499, -10.165], [4.067, 11.499, -10.169], [4.005, 5.653, -9.815], [0.003, 5.651, -9.813], [2.005, 6.936, -9.66], [6.008, 6.919, -9.57], [6.006, 2.726, -8.117], [2.005, 2.732, -8.117], [-0.001, 10.239, -8.069], [4.012, 10.24, -8.069], [2.006, 8.719, -7.906], [6.007, 8.736, -7.859], [4.004, 4.268, -7.938], [8.01, 4.266, -7.937], [8.004, 0.0, -6.003], [6.003, 7.021, -6.003], [8.004, 5.714, -6.003], [6.003, 1.308, -6.003], [4.002, 0.0, -6.003], [2.001, 7.021, -6.003], [4.002, 5.714, -6.003], [2.001, 1.308, -6.003], [8.004, 10.119, -4.002], [6.003, 8.57, -4.002], [8.004, 4.406, -4.002], [6.003, 2.857, -4.002], [4.002, 10.119, -4.002], [2.001, 8.57, -4.002], [4.002, 4.406, -4.002], [2.001, 2.857, -4.002], [8.004, 0.0, -2.001], [6.003, 7.021, -2.001], [8.004, 5.714, -2.001], [6.003, 1.308, -2.001], [4.002, 0.0, -2.001], [2.001, 7.021, -2.001], [4.002, 5.714, -2.001], [2.001, 1.308, -2.001], [8.004, 10.119, 0.0], [6.003, 8.57, 0.0], [8.004, 4.406, 0.0], [6.003, 2.857, 0.0], [4.002, 10.119, 0.0], [2.001, 8.57, 0.0], [4.002, 4.406, 0.0], [2.001, 2.857, 0.0], [8.004, 0.0, 2.001], [6.003, 7.021, 2.001], [8.004, 5.714, 2.001], [6.003, 1.308, 2.001], [4.002, 0.0, 2.001], [2.001, 7.021, 2.001], [4.002, 5.714, 2.001], [2.001, 1.308, 2.001], [8.004, 10.119, 4.002], [6.003, 8.57, 4.002], [8.004, 4.406, 4.002], [6.003, 2.857, 4.002], [4.002, 10.119, 4.002], [2.001, 8.57, 4.002], [4.002, 4.406, 4.002], [2.001, 2.857, 4.002], [8.004, 0.0, 6.003], [6.003, 7.021, 6.003], [8.004, 5.714, 6.003], [6.003, 1.308, 6.003], [4.002, 0.0, 6.003], [2.001, 7.021, 6.003], [4.002, 5.714, 6.003], [2.001, 1.308, 6.003], [0.015, 10.035, 7.94], [3.979, 10.032, 7.94], [6.0, 3.057, 7.818], [3.945, 4.444, 8.007], [0.052, 4.442, 8.008], [1.999, 2.823, 8.07], [6.0, 8.496, 8.099], [1.995, 8.46, 8.102], [5.992, 1.348, 9.606], [7.897, 11.389, 9.832], [4.091, 11.386, 9.832], [4.008, 5.699, 10.025], [-0.013, 5.689, 10.032], [1.994, 1.164, 10.11], [6.002, 6.988, 10.177], [1.996, 7.006, 10.206], [7.092, 10.292, 11.786], [4.903, 10.294, 11.786], [5.985, 2.232, 11.868], [3.97, 4.489, 12.129], [0.022, 4.478, 12.143], [1.995, 1.8, 12.215], [5.998, 7.561, 12.746], [1.998, 7.717, 12.791], [2.006, 3.979, 13.511], [5.995, 4.272, 13.557], [6.001, 11.492, 13.593], [7.981, 2.135, 13.629], [7.971, 9.323, 13.658], [4.023, 9.326, 13.658], [4.008, 2.119, 13.643], [1.993, 11.226, 13.686], [3.941, 6.132, 13.799], [0.05, 6.132, 13.8], [5.999, 2.07, 15.583], [7.94, 11.542, 15.621], [4.053, 11.538, 15.624], [1.993, 2.1, 15.629], [7.937, 4.002, 15.649], [4.052, 4.0, 15.649], [5.997, 9.666, 15.719], [1.995, 5.92, 15.739], [5.996, 5.896, 15.752], [1.995, 9.546, 15.749], [4.108, 7.784, 15.832], [7.886, 7.784, 15.833], [1.994, 7.776, 17.72], [1.995, 11.54, 17.586], [1.994, 3.968, 17.565], [-0.007, 5.85, 17.711], [-0.008, 9.71, 17.704], [0.01, 2.04, 17.614], [5.997, 7.787, 17.768], [5.997, 11.599, 17.608], [5.996, 3.938, 17.643], [3.994, 5.851, 17.711], [3.996, 9.709, 17.705], [3.977, 2.041, 17.615], [5.996, 9.699, 19.681], [5.995, 2.031, 19.63], [5.995, 5.869, 19.658], [3.999, 7.795, 19.679], [4.017, 11.578, 19.65], [4.001, 3.936, 19.627], [1.994, 9.698, 19.687], [1.994, 2.027, 19.604], [1.994, 5.864, 19.658], [7.992, 7.797, 19.679], [7.973, 11.579, 19.651], [7.988, 3.936, 19.627], [1.992, 11.587, 21.672], [1.992, 3.952, 21.541], [1.993, 7.769, 21.686], [0.017, 9.676, 21.69], [0.002, 2.026, 21.599], [0.004, 5.888, 21.604], [5.996, 11.55, 21.666], [5.995, 3.957, 21.555], [5.996, 7.796, 21.672], [3.968, 9.676, 21.69], [3.982, 2.026, 21.599], [3.981, 5.889, 21.606]]}, "structure_relaxed_in_r2scan": {"lattice_angstrom": [[8.004, 0.0, 0.0], [0.0, 11.427, 0.0], [3.988, 2.048, 39.399]], "species": ["Pd", "Pd", "Ta", "Pd", "Pd", "Ta", "Pd", "Pd", "Pd", "Pd", "Pd", "Ta", "Pd", "Pd", "Ta", "Pd", "Pd", "Ta", "Pd", "Pd", "Pd", "Pd", "In", "In", "P", "P", "P", "P", "In", "In", "Pd", "P", "P", "Ga", "Ga", "Ga", "Ga", "P", "P", "In", "In", "P", "P", "In", "In", "P", "P", "Ga", "P", "Ga", "P", "Ga", "P", "Ga", "P", "P", "In", "P", "In", "P", "In", "P", "In", "Ga", "P", "Ga", "P", "Ga", "P", "Ga", "P", "P", "In", "P", "In", "P", "In", "P", "In", "Ga", "P", "Ga", "P", "Ga", "P", "Ga", "P", "P", "In", "P", "In", "P", "In", "P", "In", "Ga", "P", "Ga", "P", "Ga", "P", "Ga", "P", "P", "P", "In", "P", "P", "In", "In", "In", "P", "Ga", "Ga", "Ga", "Ga", "P", "P", "P", "P", "P", "In", "P", "P", "P", "In", "In", "Ta", "Pd", "Pd", "Pd", "Pd", "Pd", "Pd", "In", "Pd", "Pd", "Ta", "Pd", "Pd", "Pd", "Pd", "Pd", "Ta", "Pd", "Ta", "Pd", "Pd", "Pd", "Ta", "Ta", "Ta", "Pd", "Pd", "Pd", "Pd", "Pd", "Pd", "Pd", "Pd", "Pd", "Ta", "Ta", "Ta", "Pd", "Pd", "Pd", "Pd", "Pd", "Pd", "Pd", "Pd", "Pd", "Ta", "Ta", "Ta", "Pd", "Pd", "Pd", "Pd", "Pd", "Pd", "Pd", "Pd", "Pd"], "cartesian_positions_angstrom": [[3.918, 1.921, -15.887], [0.102, 1.921, -15.887], [2.01, 11.491, -15.828], [6.011, 11.471, -15.866], [6.011, 3.801, -15.832], [2.01, 3.783, -15.799], [0.053, 9.524, -15.748], [3.966, 9.524, -15.748], [0.062, 5.705, -15.761], [3.956, 5.705, -15.76], [6.011, 7.642, -15.68], [2.009, 7.612, -15.692], [0.07, 11.62, -13.886], [3.949, 11.62, -13.886], [6.011, 9.752, -13.906], [3.913, 3.61, -13.847], [0.104, 3.611, -13.848], [6.011, 5.58, -13.859], [2.01, 9.709, -13.693], [7.96, 7.587, -13.696], [4.061, 7.588, -13.696], [2.009, 5.613, -13.624], [6.012, 1.857, -13.673], [2.008, 1.904, -12.909], [4.147, 5.264, -12.219], [4.091, 10.031, -12.16], [7.93, 10.032, -12.158], [7.872, 5.264, -12.219], [2.008, 7.842, -11.92], [6.01, 7.945, -11.776], [6.01, 3.589, -11.676], [6.008, 1.528, -10.351], [2.005, 1.32, -10.312], [7.954, 11.513, -10.158], [4.061, 11.514, -10.159], [4.015, 5.655, -9.821], [-0.004, 5.655, -9.82], [2.005, 6.93, -9.669], [6.007, 6.938, -9.586], [6.006, 2.728, -8.112], [2.004, 2.722, -8.139], [-0.001, 10.244, -8.061], [4.008, 10.244, -8.062], [2.004, 8.72, -7.911], [6.005, 8.743, -7.862], [4.001, 4.27, -7.938], [8.01, 4.269, -7.938], [8.004, 0.0, -6.003], [6.003, 7.021, -6.003], [8.004, 5.714, -6.003], [6.003, 1.308, -6.003], [4.002, 0.0, -6.003], [2.001, 7.021, -6.003], [4.002, 5.714, -6.003], [2.001, 1.308, -6.003], [8.004, 10.119, -4.002], [6.003, 8.57, -4.002], [8.004, 4.406, -4.002], [6.003, 2.857, -4.002], [4.002, 10.119, -4.002], [2.001, 8.57, -4.002], [4.002, 4.406, -4.002], [2.001, 2.857, -4.002], [8.004, 0.0, -2.001], [6.003, 7.021, -2.001], [8.004, 5.714, -2.001], [6.003, 1.308, -2.001], [4.002, 0.0, -2.001], [2.001, 7.021, -2.001], [4.002, 5.714, -2.001], [2.001, 1.308, -2.001], [8.004, 10.119, 0.0], [6.003, 8.57, 0.0], [8.004, 4.406, 0.0], [6.003, 2.857, 0.0], [4.002, 10.119, 0.0], [2.001, 8.57, 0.0], [4.002, 4.406, 0.0], [2.001, 2.857, 0.0], [8.004, 0.0, 2.001], [6.003, 7.021, 2.001], [8.004, 5.714, 2.001], [6.003, 1.308, 2.001], [4.002, 0.0, 2.001], [2.001, 7.021, 2.001], [4.002, 5.714, 2.001], [2.001, 1.308, 2.001], [8.004, 10.119, 4.002], [6.003, 8.57, 4.002], [8.004, 4.406, 4.002], [6.003, 2.857, 4.002], [4.002, 10.119, 4.002], [2.001, 8.57, 4.002], [4.002, 4.406, 4.002], [2.001, 2.857, 4.002], [8.004, 0.0, 6.003], [6.003, 7.021, 6.003], [8.004, 5.714, 6.003], [6.003, 1.308, 6.003], [4.002, 0.0, 6.003], [2.001, 7.021, 6.003], [4.002, 5.714, 6.003], [2.001, 1.308, 6.003], [0.016, 10.027, 7.931], [3.981, 10.026, 7.931], [6.001, 3.061, 7.816], [3.94, 4.442, 8.004], [0.059, 4.442, 8.004], [1.999, 2.815, 8.076], [6.001, 8.487, 8.116], [1.998, 8.448, 8.119], [5.998, 1.354, 9.602], [7.909, 11.398, 9.82], [4.089, 11.397, 9.819], [3.998, 5.706, 10.03], [-0.001, 5.702, 10.032], [1.997, 1.175, 10.123], [6.002, 6.983, 10.195], [1.998, 7.021, 10.233], [7.076, 10.287, 11.758], [4.923, 10.29, 11.758], [5.994, 2.252, 11.861], [3.983, 4.457, 12.124], [0.012, 4.454, 12.128], [1.998, 1.827, 12.241], [5.999, 7.589, 12.796], [1.997, 7.712, 12.879], [2.0, 3.98, 13.537], [5.999, 4.253, 13.59], [6.0, 11.494, 13.584], [7.961, 2.141, 13.64], [7.969, 9.364, 13.646], [4.031, 9.364, 13.646], [4.034, 2.132, 13.646], [1.997, 11.215, 13.687], [3.957, 6.081, 13.794], [0.038, 6.082, 13.794], [5.999, 2.038, 15.605], [7.95, 11.56, 15.627], [4.046, 11.558, 15.628], [1.995, 2.119, 15.633], [7.945, 3.994, 15.666], [4.05, 3.993, 15.666], [5.999, 9.668, 15.695], [1.996, 5.943, 15.748], [5.998, 5.912, 15.75], [1.996, 9.535, 15.752], [4.126, 7.78, 15.792], [7.87, 7.78, 15.792], [1.996, 7.774, 17.688], [1.996, 11.532, 17.58], [1.996, 3.976, 17.582], [-0.012, 5.856, 17.706], [-0.005, 9.702, 17.697], [0.025, 2.049, 17.617], [5.998, 7.8, 17.78], [5.998, 11.603, 17.619], [5.998, 3.936, 17.652], [4.003, 5.856, 17.706], [3.997, 9.702, 17.697], [3.968, 2.048, 17.616], [5.998, 9.699, 19.673], [5.998, 2.03, 19.626], [5.998, 5.865, 19.64], [4.0, 7.794, 19.677], [4.033, 11.576, 19.649], [3.999, 3.937, 19.623], [1.996, 9.706, 19.672], [1.996, 2.019, 19.613], [1.996, 5.866, 19.661], [7.996, 7.795, 19.677], [7.963, 11.576, 19.649], [7.996, 3.937, 19.624], [1.996, 11.592, 21.65], [1.996, 3.952, 21.543], [1.996, 7.764, 21.663], [0.02, 9.681, 21.684], [-0.005, 2.03, 21.599], [-0.002, 5.881, 21.603], [5.998, 11.559, 21.673], [5.998, 3.955, 21.535], [5.998, 7.793, 21.663], [3.972, 9.681, 21.683], [3.996, 2.03, 21.599], [3.993, 5.88, 21.603]]}}, {"contact_face": "(001)", "contact_strains_percent": [2.8, -2.2], "area_angstrom2": 91.5, "formula": "Ga28In29P56Pd69Ta18", "electron_barrier_eV": 0.67, "hole_barrier_eV": 1.06, "interface_energy_J_per_m2": 0.49, "rough_electron_barriers_at_the_semiconductors_upper_and_lower_faces_from_the_field_in_its_middle_eV": [0.74, 0.6], "k_mesh": [4, 2, 1], "largest_force_eV_per_angstrom": 0.045, "relaxation_settled": true, "thickest_mixed_layer_angstrom": 1.1, "contact_atoms": 87, "contact_atoms_over_3.6_angstrom_from_the_semiconductors": 54, "structure_from_the_learned_potential": {"lattice_angstrom": [[8.004, 0.0, 0.0], [0.0, 11.427, 0.0], [3.644, -2.646, 42.401]], "species": ["Ta", "Ta", "Ta", "Ta", "Pd", "Pd", "Ta", "Ta", "Pd", "Pd", "Pd", "Pd", "Pd", "Pd", "Pd", "Pd", "Pd", "Pd", "Pd", "Pd", "Pd", "Pd", "Pd", "Pd", "P", "P", "In", "In", "In", "In", "P", "Pd", "P", "In", "P", "P", "P", "P", "Ga", "Ga", "Ga", "Ga", "In", "In", "In", "In", "P", "P", "P", "P", "Ga", "P", "Ga", "P", "Ga", "P", "Ga", "P", "P", "In", "P", "In", "P", "In", "P", "In", "Ga", "P", "Ga", "P", "Ga", "P", "Ga", "P", "P", "In", "P", "In", "P", "In", "P", "In", "Ga", "P", "Ga", "P", "Ga", "P", "Ga", "P", "P", "In", "P", "In", "P", "In", "P", "In", "Ga", "P", "Ga", "P", "Ga", "P", "Ga", "P", "P", "P", "P", "P", "In", "In", "In", "In", "Ga", "Ga", "Ga", "Ga", "P", "P", "P", "P", "P", "P", "In", "In", "In", "In", "P", "P", "Ga", "Ga", "Pd", "Pd", "P", "P", "Ga", "Ga", "P", "P", "Pd", "Pd", "Pd", "Pd", "Pd", "Pd", "Pd", "Pd", "Pd", "Pd", "Pd", "Pd", "Pd", "Pd", "Pd", "Pd", "Pd", "Pd", "Ta", "Ta", "Ta", "Ta", "Ta", "Ta", "Pd", "Pd", "Pd", "Pd", "Pd", "Pd", "Pd", "Pd", "Pd", "Pd", "Pd", "Pd", "Pd", "Pd", "Pd", "Pd", "Pd", "Pd", "Ta", "Ta", "Ta", "Ta", "Ta", "Ta", "Pd", "Pd", "Pd", "Pd", "Pd", "Pd", "Pd", "Pd", "Pd", "Pd", "Pd", "Pd"], "cartesian_positions_angstrom": [[7.635, 8.939, -16.432], [7.629, 1.385, -16.43], [3.624, 8.962, -16.415], [3.624, 1.387, -16.413], [5.615, 10.88, -16.41], [1.644, 10.879, -16.406], [7.625, 5.154, -16.364], [3.622, 5.161, -16.356], [5.631, 3.27, -16.353], [1.633, 3.252, -16.348], [5.625, 7.054, -16.347], [1.642, 7.068, -16.333], [7.63, 10.834, -14.555], [3.629, 10.912, -14.472], [7.64, 7.088, -14.437], [5.623, 8.998, -14.443], [5.646, 1.362, -14.441], [7.654, 3.233, -14.428], [1.624, 5.135, -14.403], [1.631, 1.338, -14.406], [5.616, 5.141, -14.393], [1.633, 9.016, -14.405], [3.64, 3.225, -14.406], [3.636, 7.083, -14.388], [5.7, 10.914, -13.081], [1.483, 10.925, -12.982], [1.601, 7.107, -12.52], [5.71, 7.133, -12.517], [5.898, 3.057, -12.247], [1.869, 2.924, -12.202], [3.918, 4.652, -12.138], [7.515, 0.727, -12.096], [7.984, 4.674, -12.104], [3.647, 9.471, -11.932], [6.003, 1.325, -10.166], [2.13, 1.422, -10.051], [1.923, 6.954, -10.0], [5.958, 6.944, -10.007], [4.017, 11.362, -10.005], [3.935, 5.65, -9.943], [7.944, 5.625, -9.892], [0.122, 11.656, -9.746], [6.009, 2.813, -8.047], [5.977, 8.575, -8.04], [2.016, 8.578, -8.03], [2.039, 2.868, -7.977], [8.006, 10.115, -8.012], [4.003, 10.142, -7.978], [4.027, 4.38, -7.968], [8.003, 4.341, -7.942], [8.004, 0.0, -6.003], [6.003, 7.021, -6.003], [8.004, 5.714, -6.003], [6.003, 1.308, -6.003], [4.002, 0.0, -6.003], [2.001, 7.021, -6.003], [4.002, 5.714, -6.003], [2.001, 1.308, -6.003], [8.004, 10.119, -4.002], [6.003, 8.57, -4.002], [8.004, 4.406, -4.002], [6.003, 2.857, -4.002], [4.002, 10.119, -4.002], [2.001, 8.57, -4.002], [4.002, 4.406, -4.002], [2.001, 2.857, -4.002], [8.004, 0.0, -2.001], [6.003, 7.021, -2.001], [8.004, 5.714, -2.001], [6.003, 1.308, -2.001], [4.002, 0.0, -2.001], [2.001, 7.021, -2.001], [4.002, 5.714, -2.001], [2.001, 1.308, -2.001], [8.004, 10.119, 0.0], [6.003, 8.57, 0.0], [8.004, 4.406, 0.0], [6.003, 2.857, 0.0], [4.002, 10.119, 0.0], [2.001, 8.57, 0.0], [4.002, 4.406, 0.0], [2.001, 2.857, 0.0], [8.004, 0.0, 2.001], [6.003, 7.021, 2.001], [8.004, 5.714, 2.001], [6.003, 1.308, 2.001], [4.002, 0.0, 2.001], [2.001, 7.021, 2.001], [4.002, 5.714, 2.001], [2.001, 1.308, 2.001], [8.004, 10.119, 4.002], [6.003, 8.57, 4.002], [8.004, 4.406, 4.002], [6.003, 2.857, 4.002], [4.002, 10.119, 4.002], [2.001, 8.57, 4.002], [4.002, 4.406, 4.002], [2.001, 2.857, 4.002], [8.004, 0.0, 6.003], [6.003, 7.021, 6.003], [8.004, 5.714, 6.003], [6.003, 1.308, 6.003], [4.002, 0.0, 6.003], [2.001, 7.021, 6.003], [4.002, 5.714, 6.003], [2.001, 1.308, 6.003], [3.989, 10.111, 7.981], [7.992, 10.111, 7.982], [0.004, 4.403, 8.005], [4.006, 4.403, 8.006], [6.004, 2.862, 7.995], [2.002, 2.862, 7.995], [5.991, 8.556, 8.027], [1.989, 8.556, 8.027], [3.964, 11.42, 9.954], [7.966, 11.42, 9.954], [0.035, 5.693, 10.007], [4.037, 5.694, 10.007], [5.964, 1.31, 10.001], [1.962, 1.309, 10.001], [6.029, 6.982, 10.033], [2.026, 6.982, 10.034], [3.999, 10.032, 11.867], [8.002, 10.032, 11.867], [6.023, 2.868, 12.0], [2.021, 2.867, 11.999], [2.017, 8.449, 12.097], [6.019, 8.449, 12.097], [7.938, 4.547, 12.118], [3.936, 4.547, 12.117], [0.144, 11.348, 13.776], [4.146, 11.348, 13.776], [7.189, 6.172, 13.806], [3.191, 6.171, 13.806], [2.06, 1.261, 14.045], [6.062, 1.261, 14.045], [1.213, 4.626, 14.378], [5.215, 4.625, 14.38], [5.338, 8.113, 14.624], [1.335, 8.114, 14.624], [1.316, 2.56, 15.933], [5.319, 2.559, 15.934], [5.24, 10.136, 15.941], [1.239, 10.136, 15.942], [7.288, 8.227, 16.028], [3.286, 8.227, 16.028], [7.266, 0.632, 16.093], [3.264, 0.633, 16.093], [7.285, 4.434, 16.109], [3.282, 4.433, 16.109], [1.29, 6.35, 16.144], [5.292, 6.35, 16.145], [5.258, 0.617, 17.945], [1.256, 0.617, 17.945], [1.267, 4.388, 17.993], [5.269, 4.388, 17.993], [1.286, 8.279, 18.0], [5.289, 8.279, 18.001], [3.286, 10.148, 18.009], [7.288, 10.148, 18.01], [7.271, 2.522, 18.026], [3.268, 2.522, 18.027], [3.279, 6.325, 18.078], [7.281, 6.325, 18.078], [7.274, 4.418, 20.002], [7.27, 0.612, 19.977], [7.282, 8.242, 20.001], [3.272, 4.418, 20.003], [3.268, 0.611, 19.977], [3.28, 8.242, 20.0], [1.275, 6.329, 20.023], [1.27, 2.506, 20.022], [1.273, 10.15, 20.026], [5.277, 6.328, 20.023], [5.272, 2.506, 20.021], [5.275, 10.15, 20.027], [7.276, 6.322, 22.01], [7.272, 2.514, 22.01], [7.275, 10.147, 22.01], [3.273, 6.323, 22.012], [3.273, 2.512, 22.007], [3.271, 10.145, 22.011], [5.274, 8.239, 22.015], [5.273, 4.414, 22.019], [5.274, 0.62, 22.014], [1.273, 8.239, 22.015], [1.27, 4.415, 22.018], [1.269, 0.62, 22.013], [5.276, 6.312, 23.993], [5.275, 2.52, 24.014], [5.274, 10.146, 23.992], [1.272, 6.311, 23.994], [1.272, 2.52, 24.003], [1.272, 10.149, 23.995], [7.276, 8.23, 24.016], [7.275, 4.413, 24.04], [7.275, 0.624, 24.033], [3.273, 8.229, 24.022], [3.276, 4.407, 24.035], [3.275, 0.624, 24.031]]}, "structure_relaxed_in_r2scan": {"lattice_angstrom": [[8.004, 0.0, 0.0], [0.0, 11.427, 0.0], [3.701, -2.721, 42.441]], "species": ["Ta", "Ta", "Ta", "Ta", "Pd", "Pd", "Ta", "Ta", "Pd", "Pd", "Pd", "Pd", "Pd", "Pd", "Pd", "Pd", "Pd", "Pd", "Pd", "Pd", "Pd", "Pd", "Pd", "Pd", "P", "P", "In", "In", "In", "In", "P", "Pd", "P", "In", "P", "P", "P", "P", "Ga", "Ga", "Ga", "Ga", "In", "In", "In", "In", "P", "P", "P", "P", "Ga", "P", "Ga", "P", "Ga", "P", "Ga", "P", "P", "In", "P", "In", "P", "In", "P", "In", "Ga", "P", "Ga", "P", "Ga", "P", "Ga", "P", "P", "In", "P", "In", "P", "In", "P", "In", "Ga", "P", "Ga", "P", "Ga", "P", "Ga", "P", "P", "In", "P", "In", "P", "In", "P", "In", "Ga", "P", "Ga", "P", "Ga", "P", "Ga", "P", "P", "P", "P", "P", "In", "In", "In", "In", "Ga", "Ga", "Ga", "Ga", "P", "P", "P", "P", "P", "P", "In", "In", "In", "In", "P", "P", "Ga", "Ga", "Pd", "Pd", "P", "P", "Ga", "Ga", "P", "P", "Pd", "Pd", "Pd", "Pd", "Pd", "Pd", "Pd", "Pd", "Pd", "Pd", "Pd", "Pd", "Pd", "Pd", "Pd", "Pd", "Pd", "Pd", "Ta", "Ta", "Ta", "Ta", "Ta", "Ta", "Pd", "Pd", "Pd", "Pd", "Pd", "Pd", "Pd", "Pd", "Pd", "Pd", "Pd", "Pd", "Pd", "Pd", "Pd", "Pd", "Pd", "Pd", "Ta", "Ta", "Ta", "Ta", "Ta", "Ta", "Pd", "Pd", "Pd", "Pd", "Pd", "Pd", "Pd", "Pd", "Pd", "Pd", "Pd", "Pd"], "cartesian_positions_angstrom": [[7.567, 9.011, -16.482], [7.563, 1.46, -16.466], [3.56, 9.018, -16.469], [3.558, 1.464, -16.446], [5.541, 10.951, -16.435], [1.59, 10.937, -16.43], [7.569, 5.21, -16.389], [3.553, 5.226, -16.37], [5.559, 3.359, -16.356], [1.564, 3.32, -16.351], [5.56, 7.097, -16.34], [1.573, 7.132, -16.324], [7.564, 10.933, -14.585], [3.562, 10.972, -14.488], [7.566, 7.17, -14.47], [5.572, 9.073, -14.486], [5.584, 1.436, -14.449], [7.571, 3.332, -14.461], [1.545, 5.212, -14.348], [1.549, 1.38, -14.409], [5.496, 5.224, -14.319], [1.556, 9.106, -14.417], [3.554, 3.288, -14.433], [3.564, 7.186, -14.39], [5.595, 10.977, -13.143], [1.443, 10.966, -12.953], [1.461, 7.216, -12.531], [5.7, 7.285, -12.512], [6.01, 2.962, -12.167], [2.052, 2.75, -12.124], [4.059, 4.556, -12.177], [7.453, 0.548, -12.06], [8.173, 4.463, -12.101], [3.615, 9.488, -11.965], [6.047, 1.26, -10.113], [2.224, 1.379, -9.955], [1.923, 6.942, -10.036], [5.991, 6.91, -10.029], [4.064, 11.296, -9.978], [3.948, 5.641, -10.02], [7.971, 5.568, -9.956], [0.211, 11.608, -9.769], [6.018, 2.801, -8.052], [6.012, 8.543, -8.063], [2.026, 8.549, -8.048], [2.064, 2.887, -7.958], [8.03, 10.096, -7.997], [4.026, 10.088, -7.949], [4.045, 4.402, -7.989], [8.008, 4.332, -7.951], [8.004, 0.0, -6.003], [6.003, 7.021, -6.003], [8.004, 5.714, -6.003], [6.003, 1.308, -6.003], [4.002, 0.0, -6.003], [2.001, 7.021, -6.003], [4.002, 5.714, -6.003], [2.001, 1.308, -6.003], [8.004, 10.119, -4.002], [6.003, 8.57, -4.002], [8.004, 4.406, -4.002], [6.003, 2.857, -4.002], [4.002, 10.119, -4.002], [2.001, 8.57, -4.002], [4.002, 4.406, -4.002], [2.001, 2.857, -4.002], [8.004, 0.0, -2.001], [6.003, 7.021, -2.001], [8.004, 5.714, -2.001], [6.003, 1.308, -2.001], [4.002, 0.0, -2.001], [2.001, 7.021, -2.001], [4.002, 5.714, -2.001], [2.001, 1.308, -2.001], [8.004, 10.119, 0.0], [6.003, 8.57, 0.0], [8.004, 4.406, 0.0], [6.003, 2.857, 0.0], [4.002, 10.119, 0.0], [2.001, 8.57, 0.0], [4.002, 4.406, 0.0], [2.001, 2.857, 0.0], [8.004, 0.0, 2.001], [6.003, 7.021, 2.001], [8.004, 5.714, 2.001], [6.003, 1.308, 2.001], [4.002, 0.0, 2.001], [2.001, 7.021, 2.001], [4.002, 5.714, 2.001], [2.001, 1.308, 2.001], [8.004, 10.119, 4.002], [6.003, 8.57, 4.002], [8.004, 4.406, 4.002], [6.003, 2.857, 4.002], [4.002, 10.119, 4.002], [2.001, 8.57, 4.002], [4.002, 4.406, 4.002], [2.001, 2.857, 4.002], [8.004, 0.0, 6.003], [6.003, 7.021, 6.003], [8.004, 5.714, 6.003], [6.003, 1.308, 6.003], [4.002, 0.0, 6.003], [2.001, 7.021, 6.003], [4.002, 5.714, 6.003], [2.001, 1.308, 6.003], [4.0, 10.117, 7.984], [8.002, 10.117, 7.984], [0.008, 4.414, 8.009], [4.01, 4.414, 8.009], [6.007, 2.869, 7.994], [2.005, 2.869, 7.994], [6.003, 8.567, 8.024], [2.001, 8.567, 8.024], [3.968, 11.427, 9.971], [7.97, 11.427, 9.972], [0.06, 5.727, 10.01], [4.062, 5.728, 10.01], [5.968, 1.318, 9.99], [1.966, 1.318, 9.99], [6.052, 7.021, 10.04], [2.05, 7.02, 10.04], [4.017, 10.07, 11.902], [8.02, 10.07, 11.902], [6.082, 2.908, 11.957], [2.08, 2.908, 11.957], [2.028, 8.498, 12.108], [6.03, 8.499, 12.108], [7.987, 4.581, 12.114], [3.985, 4.581, 12.114], [0.239, 11.396, 13.826], [4.24, 11.395, 13.826], [7.138, 6.164, 13.802], [3.138, 6.164, 13.803], [2.143, 1.341, 13.978], [6.144, 1.339, 13.979], [1.183, 4.58, 14.402], [5.184, 4.58, 14.403], [5.371, 8.094, 14.617], [1.37, 8.095, 14.618], [1.295, 2.52, 15.924], [5.297, 2.52, 15.923], [5.244, 10.09, 15.928], [1.243, 10.09, 15.928], [7.291, 8.213, 16.03], [3.29, 8.213, 16.031], [7.245, 0.584, 16.081], [3.243, 0.584, 16.081], [7.259, 4.421, 16.107], [3.256, 4.421, 16.108], [1.279, 6.341, 16.133], [5.282, 6.341, 16.134], [5.238, 0.583, 17.949], [1.236, 0.581, 17.949], [1.25, 4.37, 17.991], [5.252, 4.368, 17.991], [1.28, 8.261, 18.013], [5.282, 8.261, 18.013], [3.272, 10.137, 18.034], [7.274, 10.136, 18.034], [7.249, 2.487, 18.007], [3.246, 2.487, 18.007], [3.268, 6.311, 18.09], [7.271, 6.31, 18.09], [7.26, 4.397, 20.0], [7.259, 0.6, 19.993], [7.272, 8.222, 20.02], [3.258, 4.397, 20.002], [3.257, 0.599, 19.993], [3.27, 8.222, 20.017], [1.262, 6.31, 20.028], [1.258, 2.491, 20.017], [1.262, 10.132, 20.032], [5.264, 6.309, 20.027], [5.26, 2.49, 20.017], [5.265, 10.132, 20.031], [7.267, 6.295, 22.031], [7.259, 2.504, 22.027], [7.265, 10.139, 22.032], [3.263, 6.298, 22.031], [3.262, 2.5, 22.026], [3.262, 10.134, 22.029], [5.265, 8.225, 22.024], [5.261, 4.39, 22.021], [5.263, 0.612, 22.023], [1.262, 8.225, 22.028], [1.261, 4.393, 22.02], [1.257, 0.611, 22.02], [5.267, 6.294, 24.022], [5.262, 2.507, 24.048], [5.261, 10.136, 24.021], [1.262, 6.291, 24.03], [1.259, 2.507, 24.029], [1.261, 10.144, 24.024], [7.265, 8.218, 24.027], [7.264, 4.392, 24.069], [7.26, 0.618, 24.059], [3.264, 8.215, 24.034], [3.265, 4.387, 24.057], [3.262, 0.615, 24.054]]}}], "notes_on_the_results": {"notes": ["in 1 of its 3 cells the two crystals have mixed, so the interface isn't abrupt: the barrier there is that of the mixed layer found, and not of the contact's own crystal and face, and the interface energy includes the heat of that reaction, as far as this thin cell and short search let it go", "the search could add or remove atoms at the chemical potentials given, as if from a reservoir, and the interface energy includes what that gained; had the two crystals been their only source, with pure elements left over or the alloy's proportions shifted, the same cells would give 0.81 J/m², or less if those elements reacted in turn"]}, "run_times": ["structure search with the learned potential PET-MAD, 4 runs (92 to 205 atoms): 550 to 1,044 s each on 16 vCPUs (AMD EPYC).", "r²SCAN relaxation in our DFT code, 3 runs (92 to 200 atoms): 56 to 677 s each on 16 vCPUs (AMD EPYC, Intel Xeon).", "r²SCAN single point in our DFT code (92 atoms): 328 s on 16 vCPUs (AMD EPYC).", "r²SCAN single point in our DFT code, 2 runs (185 to 200 atoms): 170 to 277 s each on 60 vCPUs (Intel Xeon)."]}